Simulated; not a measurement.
{"formula": "La2AgBi4", "space_group": "P-4m2", "property": "plasma frequency and Fermi velocity", "method": {"name": "r²SCAN+rVV10", "program": "The DFT code and BoltzTraP2 26.3.1", "known_error": "In our tests on 28 metals, its plasma frequencies missed the measured ones by 13% in the median and were mostly too high, most of all in the magnets Fe and FeSn, at 1.7 and 2.6 times the measured."}, "notes": ["BoltzTraP2 interpolated the bands from 3990 irreducible k-points. The sums over the Fermi surface are at 300 K, without spin–orbit coupling. The plasma frequency is Drude's, unscreened. All electrons are taken to have one mean free path λ, which isn't calculated. Correlations that make electrons heavier are left out."], "structure": {"cell": {"a": 4.637, "c": 10.032}, "sites": [["La", "2g", 0, 0.5, 0.2356], ["Ag", "1a", 0, 0, 0], ["Bi", "1c", 0.5, 0.5, 0.5], ["Bi", "1d", 0, 0, 0.5], ["Bi", "2g", 0, 0.5, 0.8403]], "relaxed_in": "r²SCAN+rVV10", "starting_structure": "a calculated one from the Alexandria database"}, "values": {"plasma_frequency_eV": 4.65, "rms_fermi_velocity_1e5_m_per_s": 7.61, "resistivity_times_mean_free_path_1e-16_ohm_m2": 19.2, "lowest_plasma_frequency_eV": 2.28, "highest_plasma_frequency_eV": 5.47, "resistivity_times_mean_free_path_along_best_axis_1e-16_ohm_m2": 14.4, "resistivity_times_mean_free_path_along_worst_axis_1e-16_ohm_m2": 58.4}, "ground_state": {"method": "r²SCAN+rVV10", "program": "dft", "energy_above_hull_meV_per_atom": 53, "magnetic_order": "none"}, "notes_on_the_results": {"notes": ["The plasma frequency is 5.47 eV in the ab plane and 2.28 along c, with a root mean square of 4.65. On their own k-mesh, these sums have 0.44 states per eV and atom at the Fermi level.", "The resistivity times λ is 14.4 × 10⁻¹⁶ Ω m² in the ab plane and 58.4 along c, with a harmonic mean of 19.2."]}, "run_times": {"this_property": ["r²SCAN+rVV10 single point with band energies (7 atoms, 196 k-points, bands at 50 k-points): 20 s on 4 vCPUs (AMD EPYC).", "r²SCAN+rVV10 single point with band energies, 11 runs (7 atoms, 196 k-points): from 12 s (bands at 105 k-points) to 64 s (bands at 1,995 k-points) on 16 vCPUs (AMD EPYC), summing to 5.5 min.", "BoltzTraP2, band interpolation and Boltzmann transport, 5 runs (7 atoms, 5 bands): from 5 s (50 irreducible k-points) to 21 s (1,560 irreducible k-points) on 4 vCPUs (AMD EPYC), summing to 45 s.", "BoltzTraP2, band interpolation and Boltzmann transport (7 atoms, 5 bands, 3,990 irreducible k-points): 85 s on 32 vCPUs (AMD EPYC).", "Together these used 2.3 vCPU-hours."]}}